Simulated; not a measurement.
{"material": "amorphous B₃₇Si₃₂Y₃₁ oxynitride with 50% N", "nominal_atomic_percent": {"B": 15.89, "N": 28.52, "O": 28.52, "Si": 13.75, "Y": 13.32}, "how_its_cells_were_made": "The learned potential PET-MAD-S 1.6 cooled 6 melts of about 100 atoms (starting temperature 3900 to 4500 K) at 110 to 120 K/ps, with its pressure corrected to DFT's, to 45% of their starting temperature, and then to 300 K in a few ps. VASP, in r²SCAN+rVV10 without spin, then relaxed each glass's atoms and volume at 0 K. Springs kept the hot anions from pairing. So fast a quench leaves more disorder than a real glass has, and the composition may really crystallise or unmix.", "caution": "Some of these results are doubtful; see the notes after them.", "cell": "Number 4 of 6. One cell's values scatter about the glass's.", "atoms_in_the_cell": {"B": 16, "N": 29, "O": 28, "Si": 14, "Y": 13}, "structure": {"method": "A learned potential's quench, last relaxed in r²SCAN+rVV10 by our DFT code.", "cubic_cell_side_angstrom": 10.582, "positions_angstrom": {"B": [[6.24, 2.79, 10.53], [8.42, 6.09, 5.72], [9.3, 9.52, 1.0], [10.13, 7.38, 1.74], [1.24, 9.11, 0.83], [9.42, 9.66, 7.45], [4.09, 7.36, 0.38], [5.04, 10.43, 7.51], [6.38, 10.13, 3.1], [10.04, 2.83, 6.93], [2.28, 4.19, 9.51], [3.81, 3.44, 0.92], [4.96, 3.03, 5.49], [6.39, 5.96, 9.56], [0.45, 5.78, 9.37], [10.1, 9.82, 5.33]], "N": [[3.89, 9.98, 7.95], [0.68, 1.93, 2.7], [4.49, 7.97, 9.83], [0.21, 2.14, 7.93], [5.57, 9.85, 2.02], [9.13, 5.99, 4.47], [10.49, 7.09, 9.01], [7.73, 6.27, 9.17], [1.01, 1.35, 0.01], [4.44, 5.86, 4.17], [8.79, 6.87, 1.67], [3.66, 3.63, 5.52], [7.01, 6.24, 5.94], [1.95, 9.91, 1.81], [9.12, 0.2, 1.7], [8.55, 8.59, 7.74], [9.14, 10.41, 6.19], [0.0, 10.19, 4.0], [1.85, 5.59, 9.77], [6.62, 6.95, 3.25], [7.08, 10.23, 4.18], [0.13, 9.95, 8.29], [10.47, 8.63, 1.1], [1.87, 8.99, 10.12], [5.12, 3.38, 0.51], [2.5, 3.79, 8.2], [3.86, 0.13, 10.48], [3.89, 6.84, 1.57], [6.55, 1.39, 0.45]], "O": [[5.44, 5.53, 8.67], [8.72, 2.99, 6.67], [9.22, 6.06, 6.89], [2.12, 8.08, 7.79], [8.97, 1.93, 3.92], [6.28, 5.89, 0.37], [2.26, 1.52, 6.29], [3.69, 1.36, 1.85], [5.22, 2.11, 4.47], [0.2, 4.12, 1.47], [7.83, 4.57, 2.62], [2.48, 6.1, 6.04], [10.16, 4.74, 9.4], [1.75, 4.86, 3.97], [9.13, 2.53, 0.85], [0.44, 3.45, 6.05], [6.0, 3.21, 6.37], [6.16, 0.13, 6.96], [8.25, 9.27, 0.18], [2.8, 10.48, 4.27], [8.99, 0.93, 9.56], [2.04, 8.22, 3.91], [7.18, 3.42, 9.73], [5.2, 8.09, 5.31], [0.49, 6.72, 2.48], [0.28, 8.75, 5.85], [2.65, 3.52, 0.13], [3.52, 3.86, 2.25]], "Si": [[5.82, 6.62, 4.78], [1.58, 9.73, 3.46], [3.53, 9.35, 9.52], [2.49, 0.65, 0.82], [9.91, 0.89, 3.08], [8.13, 6.15, 3.07], [8.92, 7.06, 8.28], [0.89, 8.46, 8.81], [10.57, 0.95, 9.11], [1.68, 2.78, 7.16], [8.29, 1.11, 0.45], [5.07, 0.6, 1.03], [3.14, 5.08, 4.93], [0.23, 2.5, 1.13]], "Y": [[2.13, 9.96, 6.47], [7.38, 1.55, 5.44], [3.36, 6.11, 8.05], [7.2, 8.88, 5.99], [8.63, 4.78, 0.32], [2.0, 5.43, 1.6], [2.98, 2.14, 3.95], [0.69, 6.81, 4.92], [6.85, 7.95, 0.94], [4.15, 8.3, 3.34], [10.14, 3.82, 3.79], [7.24, 4.43, 7.65], [5.48, 4.97, 2.24]]}}, "density": {"method": "The volume that VASP's r²SCAN+rVV10 gave after the learned potential's quench.", "known_error": "It was 4% from the measured density (root mean square) in 45 oxide glasses and dense films.", "g_per_cm3": 3.61}, "thermal_conductivity": {"method": "Calculated by the harmonic theory of Allen and Feldman, in r²SCAN+rVV10 without spin, by our plane-wave PAW DFT code. That relaxed the cell's atoms again at its volume, to 0.003 eV/Å, and found its force constants by perturbation theory, at 500 eV and Γ. They were interpolated to 4×4×4 wavevectors, with the long-ranged forces of the Born charges. A mode's diffusivity sums its couplings to the others by the heat flux, and we gave that sum's delta function a Gaussian's standard deviation of 1.5 meV, which is four spacings of the lower half of the modes. The modes have Bose–Einstein statistics, and the structure is frozen at every temperature. Anharmonicity, the long free paths of sound waves, any electrons' heat and a film's interfaces are left out.", "known_error": "It usually reads low, and it failed its check on films. For about 55 bulk oxide glasses at room temperature, it gave a median 0.8 of the measured value, and 0.65 to 1.1 for eight in ten. About a quarter of those were measured as diffusivities, which we multiplied by our own heat capacities. For 19 oxide and nitride films the median was 0.8 too, but that range was 0.5 to 1.6, and it predicted the changes between one laboratory's films no better than assuming none. In–Zn and In–Ga–Zn oxides read 0.45 to 0.75, and no oxide of Hf or Zr could be checked. Other temperatures are nearly unchecked, and the cold values can be much lower still, as Si₃N₄'s was at 100 K.", "at_300_k_w_per_m_k": 0.741, "along_x_y_and_z_at_300_k_w_per_m_k": [0.796, 0.684, 0.743], "by_temperature_w_per_m_k": {"100 K": 0.367, "150 K": 0.512, "200 K": 0.614, "250 K": 0.687, "300 K": 0.741, "400 K": 0.814, "500 K": 0.858, "600 K": 0.887}}, "dielectric_response": {"method": "Perturbation theory in r²SCAN+rVV10 by our DFT code, on a shifted 2×2×2 mesh, with the ions' part from the harmonic modes at Γ. One soft mode can dominate that part in a cell.", "known_error": "These weren't themselves checked against measurements. In 356 oxide cells both constants were a median 2% above those of a method in VASP, whose static constant erred by about 25% against measured oxides. That one was 1.6 to 1.8 times too high for five of nine films with much La or Zr, and only 0.4 to 0.6 of the four highest measured constants, those of Nb₂O₅, SrTa₂O₆, LaLuO₃ and a bismuth borate.", "electronic_dielectric_constant": 3.73, "static_dielectric_constant": 11.2, "mean_born_charges_e": {"B": 1.98, "N": -2.32, "O": -2.1, "Si": 3.27, "Y": 3.73}}, "notes_on_the_results": {"caution": ["In this cell, as last relaxed in r²SCAN+rVV10 by our DFT code, boron has only two neighbours within 2 Å at 3 of 16 sites. The learned potential's fast quench often leaves such atoms, which a real glass needn't have. In r²SCAN+rVV10, cells with them typically have a harmonic mode at 1,800 to 2,100 cm⁻¹, which cells without them lack."]}, "run_times": ["r²SCAN+rVV10 relaxation, perturbation theory with a field and Allen–Feldman sums in our DFT code (100 atoms): 431 s on 16 vCPUs (AMD EPYC)."]}